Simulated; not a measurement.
{"subject": "Diffusion of one Zr adatom on V(110)", "series": ["Adatoms on V(110), in which the adatom changes", "Zr adatoms on metals' bcc (110) faces, in which the substrate's metal changes"], "substrate": "The cell has V₆₄ and one adatom, in 10.25 × 10.25 Å at 109°, and is 21.7 Å high. It was cut from the bcc crystal (a = 2.959 Å in PBEsol), with close-packed rows along x, and its lowest 32 atoms are held. The clean slab was relaxed in each semilocal method, also from one random shake, which found nothing lower by over 0.02 eV. No other reconstruction was tried, whatever the real face does.", "method": {"PBEsol": "Plane-wave PAW in the DFT code, with a cutoff of 420 eV (the middle of a smooth one), 3 × 3 k-points centred on Γ, Gaussian smearing of 0.15 eV extrapolated to zero, and a dipole correction. Sites and saddles were run without spin, unless a test of each found a lower magnetic state. Each site and saddle is converged to 0.03 eV/Å on DFT's own forces, and each saddle's DFT curvature along its path is negative or nearly zero, unless a doubt says otherwise. Forces had an SCF tolerance of 1e-6 eV an atom, which is looser than the default. Each energy had the default, and the program's search for lower electronic states. In a magnetic slab that search keeps the order of the slab's moments.", "r²SCAN+rVV10": "Converged in the same way at its own lattice constant (+0.6%), with a cutoff of 450 eV. PBEsol's points didn't give its barriers, so it had a search of its own, from those paths.", "RPBE": "Converged in the same way at its own lattice constant (+2.1%), with a cutoff of 420 eV. Its points began at PBEsol's, and it had no search of its own for other sites or paths.", "search": "The learned potential PET-OMat-S v1.0.0 and then PET-OMAD-S v1.0.0, corrected to this case's 19 PBEsol points, proposed the structures. From 6 unlike places it found 1 site and traced 3 paths between sites, and 1 exchange with one surface atom, of which DFT followed the lowest if it came within about 0.6 eV of the hops. Every energy here is DFT's, but which sites a saddle joins, and the stability of each point in other directions, rest on that corrected potential. An exchange that DFT didn't follow can still end far below the adatom's lowest site.", "left_out": "The energies have no zero-point or thermal part, and no spin–orbit coupling. The cell is neutral, and the surface has no defects but those named."}, "known_errors": ["Against 87 measured barriers on flat faces, mostly of metals, r²SCAN+rVV10's median error is 26% (0.08 eV), more often too high than too low, which misses our mark of 20%. Between cases that share an adatom or a substrate and differ by over 0.1 eV, it has the right order in 169 of 186 pairs, with a mean error of 47% of the mean difference. The measurements have errors too, and those of different laboratories sometimes differ severalfold. On the 67 that all three have, the median errors are 25% in r²SCAN+rVV10, 26% in PBEsol and 19% in RPBE.", "Against 26 measured adsorption energies of metal atoms, nearly all on metals, r²SCAN+rVV10's median error is 26% (0.53 eV; always guessing the measured median gives 15%), and it binds too strongly in 21. That misses our mark of 10%.", "A harder search from other starts, begun on another potential, was made for 24 random cases of this sort. It changed none of 31 barriers by over 0.03 eV, and 2 more had a value in only one of the searches. Rearranged structures are only met by chance, and it met one over 0.1 eV below the usual search's lowest in 1 of those cases. In one its lowest site was 1.6 eV (20%) higher.", "In 15 random cases on flat metals, two more layers with a finer k-mesh and more vacuum changed barriers by a mean of 0.01 eV (2% of their mean size) and at most 0.03 eV, and adsorption energies by a mean of 0.04 eV (1% or less of their mean size) and at most 0.14 eV. In 1 case the larger cell gave no barrier. In one more the two cells' lowest sites were unlike structures, 2.8 eV apart.", "In 11 random cases on flat metals, a wider cell changed barriers by a mean of 0.01 eV (3% of their mean size) and at most 0.07 eV, and adsorption energies by a mean of 0.04 eV (1% of their mean size) and at most 0.11 eV. In one more the two cells' lowest sites were unlike structures, 1.1 eV apart."], "meanings": "An adsorption energy is from the clean slab and the free atom, and is negative where the atom binds. A barrier for hopping is the highest saddle on the lowest route that was found from the adatom's lowest site to a copy of it, less that site's energy. A structure counts as rearranged, and not as a site, if an atom of the slab has left its place, or if the adatom lies over 2 Å below where it would touch the slab from above (by covalent radii).", "doubts": ["Some of these results are doubtful; see the notes after them."], "energies_eV": {"barrier for hopping, in the easiest direction": {"PBEsol": 0.093, "r²SCAN+rVV10": 0.207, "RPBE": 0.092}, "adsorption energy": {"PBEsol": -6.428, "r²SCAN+rVV10": -5.589, "RPBE": -5.316}}, "agreement_between_methods": ["The barrier for hopping spans 0.115 eV among these 3 methods, or 88% of their mean size.", "The adsorption energy spans 1.112 eV among these 3 methods, or 19% of their mean size.", "They agree on the sign of each energy that more than one of them gives."], "rates_per_second": {"about": "At 25, 100, 250 and 400 °C, for crossing one copy of that saddle from the site that its barrier counts from, by transition-state theory with no tunnelling or recrossing. Every method takes PBEsol's prefactors, which treat the adatom alone, on a held slab, as a quantum harmonic oscillator. The prefactors haven't been checked against measurements, and an error of 0.1 eV in a barrier changes a rate 49-fold at 25 °C and 5.6-fold at 400 °C.", "hopping, in the easiest direction": {"prefactor": "2.0e12, 2.0e12, 2.0e12, 2.0e12 (from vibrations of 1.8, 2.0 and 5.5 THz at the site, and 1.8 and 5.2 THz across the saddle)", "note": "The barrier is under 3 kT from 100 °C in PBEsol and RPBE. The motion is then no longer by separate hops, and the rate is only a scale.", "PBEsol": "5.4e10, 1.1e11, 2.6e11, 4.0e11", "r²SCAN+rVV10": "6.4e8, 3.2e9, 2.0e10, 5.7e10", "RPBE": "5.6e10, 1.2e11, 2.6e11, 4.1e11", "fastest_over_slowest": "88, 36, 13, 7.3"}}, "routes_in_PBEsol": {"barrier for hopping, in the easiest direction": "Routes of this height span the whole plane. On the corrected potential one of them has 2 moves, of 1.2 and 2.1 Å, and advances by (-0.9, 2.4) Å."}, "sites_and_saddles_in_PBEsol": {"lowest site": {"place": "0.6 Å from a long bridge (the lattice's own site)", "nearest_neighbours_A": "1 V at 2.28", "height_over_the_clean_slab's_outermost_atom_A": 1.9, "most_displaced_atom_of_the_slab": "V, by 0.20 Å", "adatom's_Bader_charge_e": 0.37, "adatom's_Hirshfeld_moment_muB": 0.0, "change_in_the_work_function_eV": -0.75, "atoms_around_the_adatom_A": "Zr 0.00 0.00 0.00; V -0.55 -0.78 -2.07; V 1.15 1.64 -1.91; V 2.10 -0.75 -1.88; V -1.41 1.73 -1.88; V 0.42 -3.14 -1.83; V -3.11 -0.64 -1.83; V 0.36 0.52 -3.93"}, "saddle of the hop": {"energy_over_the_lowest_site_eV": 0.093, "place": "a short bridge", "nearest_neighbours_A": "2 V at 2.46", "height_over_the_clean_slab's_outermost_atom_A": 1.92, "most_displaced_atom_of_the_slab": "V, by 0.16 Å", "adatom's_Bader_charge_e": 0.39, "adatom's_Hirshfeld_moment_muB": 0.0, "change_in_the_work_function_eV": -0.78, "adatom's_rough_share_of_the_motion_along_the_path": 0.9, "atoms_around_the_adatom_A": "Zr 0.00 0.00 0.00; V -0.48 1.31 -2.03; V 0.48 -1.31 -2.03; V 2.07 1.12 -1.87; V -2.07 -1.13 -1.87; V -3.01 1.22 -1.87; V 3.01 -1.22 -1.87; V 1.31 0.00 -3.93; V -1.31 -0.01 -3.93"}}, "in_the_other_searches": {"r²SCAN+rVV10": {"lowest site": {"place": "0.6 Å from a long bridge (the lattice's own site)", "nearest_neighbours_A": "1 V at 2.33, 1 V at 2.78", "size_of_the_adatom's_moment_muB": 0.3}, "saddle of the easiest hop": {"place": "0.2 Å from a short bridge", "nearest_neighbours_A": "1 V at 2.44, 1 V at 2.57", "size_of_the_adatom's_moment_muB": 0.87}}}, "clean_surface": {"work_function_eV": {"PBEsol": 4.88, "r²SCAN+rVV10": 4.93, "RPBE": 4.61}, "top_layer's_d_band_centre_from_the_Fermi_level_eV": {"PBEsol": {"V": 0.76}}, "largest_Hirshfeld_moment_of_an_atom_muB": {"PBEsol": 0.0, "r²SCAN+rVV10": 1.69, "RPBE": 0.61}}, "free_atom": {"moment_muB": {"PBEsol": 4.0, "r²SCAN+rVV10": 4.0, "RPBE": 2.0}, "note": "Each is that method's lowest state, while the real atom has 2 unpaired electrons (by ASE's table)."}, "notes_on_the_results": {"doubts": ["For the lowest site, the program warned in RPBE of unfinished search.", "The clean slab is magnetic in r²SCAN+rVV10 (up to 1.69 μB on an atom) and RPBE (up to 0.61 μB on an atom), but not in PBEsol. That magnetism may be an error of the functional, which its values then carry."]}, "run_times": ["r²SCAN+rVV10 relaxation of a bulk metal in the DFT code (1 atoms): 10 s on 8 vCPUs (AMD EPYC).", "r²SCAN+rVV10 relaxation of a clean slab (64 atoms): 3,314 s on 16 vCPUs (AMD EPYC).", "PBEsol relaxation of a bulk metal in the DFT code (1 atoms): 11 s on 8 vCPUs (AMD EPYC).", "PBEsol relaxation of a clean slab, 2 runs (64 atoms): 143 to 254 s each on 16 vCPUs (AMD EPYC).", "search for sites and paths on the learned potential PET-OMat-S v1.0.0 (65 atoms): 226 s on 8 vCPUs (AMD EPYC).", "PBEsol single points that steer the search in the DFT code, 5 runs (65 atoms): 8 to 15 s each on one H100.", "search for sites and paths on the learned potential PET-OMAD-S v1.0.0, corrected to the DFT points so far, 5 runs (65 atoms): 81 to 482 s each on 8 vCPUs (AMD EPYC, Intel Xeon).", "PBEsol points that settle a minimum, and its search for lower states, in the DFT code (65 atoms): 45 s on one H100.", "PBEsol points that settle a saddle, and its search for lower states, in the DFT code, 2 runs (65 atoms): 34 to 38 s each on one H100.", "PBEsol single point of a clean slab, with the search for lower states, in the DFT code (64 atoms): 211 s on 16 vCPUs (AMD EPYC).", "PBEsol states of a free atom in the DFT code (1 atoms): 100 s on 8 vCPUs (AMD EPYC).", "PBEsol single points for the adatom's vibrations in the DFT code, 2 runs (65 atoms): 20 to 31 s each on one H100.", "r²SCAN+rVV10 single point of a clean slab, with the search for lower states, in the DFT code (64 atoms): 367 s on 16 vCPUs (AMD EPYC).", "r²SCAN+rVV10 states of a free atom in the DFT code (1 atoms): 291 s on 8 vCPUs (AMD EPYC).", "r²SCAN+rVV10 points that settle a minimum, and its search for lower states, in the DFT code, 2 runs (65 atoms): 53 to 147 s each on one H100.", "r²SCAN+rVV10 points that settle a saddle, and its search for lower states, in the DFT code, 19 runs (65 atoms): 54 to 319 s each on one H100.", "r²SCAN+rVV10 single points that steer the search in the DFT code, 21 runs (65 atoms): 24 to 51 s each on one H100.", "search for sites and paths on the learned potential PET-OMAD-S v1.0.0, corrected to the DFT points so far, 6 runs (65 atoms): 164 to 326 s each on 16 vCPUs (AMD EPYC, Intel Xeon).", "RPBE relaxation of a bulk metal in the DFT code (1 atoms): 10 s on 8 vCPUs (AMD EPYC).", "RPBE relaxation of a clean slab, 2 runs (64 atoms): 353 to 383 s each on 16 vCPUs (AMD EPYC).", "RPBE single point of a clean slab, with the search for lower states, in the DFT code (64 atoms): 347 s on 16 vCPUs (AMD EPYC).", "RPBE states of a free atom in the DFT code (1 atoms): 22 s on 8 vCPUs (AMD EPYC).", "RPBE points that settle a minimum, and its search for lower states, in the DFT code (65 atoms): 163 s on one H100.", "RPBE points that settle a saddle, and its search for lower states, in the DFT code, 2 runs (65 atoms): 48 to 136 s each on one H100."]}